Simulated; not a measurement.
{"formula": "SrTe", "space_group": "Fm-3m", "property": "point defect", "of": {"defect": "interstitial Sr"}, "method": {"name": "HSE06 supercell at one k-point, with the atoms held where r²SCAN+rVV10 left them after a search in PBEsol, and corrected for its size", "program": "VASP 6.6.1, with our DFT code for the band gap and the permittivities, and pydefect 0.10.1 for the correction", "known_error": "This sort of defect wasn't checked systematically, but donors' levels deeper than 0.1 eV were 0.3 eV from measured ones on average, and anion vacancies' 0.5 eV."}, "notes": ["Charges from +2 to 0 were calculated, in a supercell of 54 atoms whose images lie 14.1 Å apart. There, at one mean-value k-point, away from Γ, VASP relaxed four defect structures with PBEsol, and then, with r²SCAN+rVV10, the best at each charge that the defect held. A relaxation stops, often at its first step in the second functional, once it is predicted to gain under 4 meV more in the first or 8 meV in the second, and that gain is counted. One that runs out of steps may have up to 50 meV left. The size correction (after Kumagai and Oba) uses a static permittivity of 10.2.", "Only the nearest neighbours are listed, so longer bonds may be left out.", "The remaining notes are on the crystal's structure and ground state.", "The gap in r²SCAN+rVV10 is typically 20 to 30% too narrow, by our tests.", "With spin–orbit coupling a gap in r²SCAN+rVV10 is usually too narrow, so it needn't be nearer the real one than the gap without."], "caution": "Some of these results are doubtful; see the notes after them.", "structure": {"cell": {"a": 6.666}, "sites": [["Sr", "4a", 0, 0, 0], ["Te", "4b", 0.5, 0.5, 0.5]], "relaxed_in": "r²SCAN+rVV10", "starting_structure": "a calculated one from the Materials Project"}, "values": {"host_band_gap_eV": 2.45, "stable_charges": [2, 1, 0], "further_charges_may_be_stable": true, "transition_levels": [{"charges": "+2/+1", "above_valence_band_eV": null, "below_conduction_band_eV": null}, {"charges": "+1/0", "above_valence_band_eV": null, "below_conduction_band_eV": null}]}, "ground_state": {"method": "r²SCAN+rVV10", "program": "our DFT code", "energy_above_hull_meV_per_atom": 0, "magnetic_order": "none"}, "notes_on_the_results": {"notes": ["VASP then ran HSE06 on two of the defect's structures and on the perfect cell, with the atoms held. Those are the states that were stable in r²SCAN or might become so, and the hybrid hasn't tested any other charge. The valence-band top is the perfect cell's highest level, moved by r²SCAN's step from its k-point to the true top, and the gap of 2.4 eV is HSE06's by our DFT code. These values leave out spin–orbit coupling, which narrows the ground state's gap by 0.27 eV.", "A carrier is widely spread in the hybrid. In so small a cell its exchange with itself and the size correction then make its level too deep, so that isn't settled.", "As the Fermi level rises through the gap, the defect's charge goes from +2 to +1, then 0. (+2/+1) isn't settled, and came out 2.22 eV above the valence-band top and 0.23 eV below the conduction-band bottom. (+1/0) isn't settled: at a charge of 0, a further electron may well be held like the one before it, but this method can't show by how much. It isn't known whether the defect can turn negative.", "Counting from the valence-band top, the study from r²SCAN+rVV10's energies, in the same gap, has (+2/+1) shallow, about 0.18 eV from the conduction-band bottom by a hydrogen-like model; (+1/0) shallow, about 0.046 eV from the conduction-band bottom by a hydrogen-like model.", "At a charge of +2, it has 4 Te at 2.99 Å and 4 Sr at 3.35 Å. At a charge of +1, with one unpaired electron and 31% of the atoms' spin on five Sr, it has 4 Te at 2.99 Å and 4 Sr at 3.33 Å.", "At a charge of +1 a carrier has a wide orbital, which in so small a cell gains up to 0.07 eV too much by exchange with itself, so it may be bound that much less.", "HSE06 often makes so wide a gap too narrow, by a few tenths of an eV or, in the widest, by over 2 eV, so levels may lie further from one edge or both than is given, and one just inside the true gap may be missed."]}, "run_times": {"this_property": ["Our DFT code, r²SCAN single point, 2 runs (2 atoms): 5 s (8×8×8 k-mesh) and 6 s (5×5×5 k-mesh) on 4 vCPUs (AMD EPYC).", "Our DFT code, r²SCAN single point with band energies, 4 runs (2 atoms): from 4 s (5×5×5 k-mesh, bands at 6 k-points) to 6 s (5×5×5 k-mesh, bands at 12 k-points) on 4 vCPUs (AMD EPYC), summing to 21 s.", "Our DFT code, HSE06 single point with band energies (2 atoms, 5×5×5 k-mesh, bands at 1 k-point): 5 s on 16 vCPUs (AMD EPYC).", "Our DFT code, r²SCAN DFPT Γ-point phonons, permittivity and Born charges with their ground state (2 atoms, 6×6×6 k-mesh, further k-points of its own for the field's response): 11 s on 4 vCPUs (AMD EPYC).", "pydefect, finite-size charge corrections, 6 runs: 2 to 3 s each on 4 vCPUs (AMD EPYC), summing to 15 s.", "Its runs, timed or not, include those on the perfect crystal, and the semilocal search for the defect's structures."]}}